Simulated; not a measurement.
{"defect": "Zn in place of Al", "place": "1.9 Å into the amorphous Al₂O₃ from interface 2, amorphous InGaZn₄O₇ over amorphous Al₂O₃", "stack": "amorphous Al₂O₃ on amorphous InGaZn₄O₇", "series": ["Zn on the Al site of amorphous Al₂O₃ in a stack of amorphous Al₂O₃ on amorphous InGaZn₄O₇, by its depth at interface 2, amorphous InGaZn₄O₇ over amorphous Al₂O₃"], "model": "The clean cell has 273 atoms and is 11.0 × 11.0 Å in the plane. It repeats 14 Å of amorphous InGaZn₄O₇ and 11 Å of amorphous Al₂O₃, with no vacuum. The periodic stack has 14 Å of amorphous InGaZn₄O₇ and 11 Å of amorphous Al₂O₃, with two abrupt interfaces and no hydrogen. Both glasses were melted and quenched together, with walls to keep their cations from mixing, on the learned potential NEP89, and then annealed on the learned potential PET-MAD, while a restraint kept the layers from polarising along the normal. This one was chosen from 10 that r²SCAN relaxed, by their energies, gaps, built-in fields and odd coordinations. r²SCAN aged it by keeping whichever of 490 local disturbances lowered it, and relaxed its atoms and its period at a fixed area. The disorder of so small a cell leaves a built-in field of about 0.6 V/nm in the amorphous Al₂O₃, in r²SCAN. It is one model of many possible local structures.", "method": "Plane-wave PAW DFT in our DFT code, with waves that fade out about a cutoff of 510 eV and end at 561, the one k-point (¼, ¼, ¼) and 0.01 eV of Gaussian smearing. The meta-GGA r²SCAN and the screened hybrid HSE06 each relaxed all the atoms, at a fixed lattice. The learned potential PET-MAD, which knows no charge, relaxed 42 starts near this site and proposed 15 forms. Rough neutral single points, and then the relaxed states' orbitals, suggested which charges could be stable with the Fermi level between about -0.2 and 4.1 eV on HSE06's scale below. No charge past ±4 was tried, nor past ±2 in a cell that differs from the clean one only by an O atom or an added H. r²SCAN relaxed the likeliest forms, and some that were built by rule, with the charge +1, 0 or −1. In each charge that it held, it also relaxed any new form among the lowest two that another learned potential found from those forms and 32 or more distortions. That search had two rounds, whose starts and forms are counted together, repeats included. The second had more and other distortions, and handed up to twice as many forms to r²SCAN. HSE06 relaxed the lowest of them and further starts, with the charge +1, 0 or −1. Each charge's lowest state was then solved again, in every functional, with a free spin and a search for lower electronic states. A charge counts only if it stays at the defect. Its periodic images are removed by this study's own solution of Komsa and Pasquarello's model, with a Gaussian charge and a fitted dipole between layers of calculated permittivity, lined up at the far atoms. As a check, HSE06 relaxed each state again in a cell of twice the area, without that search. A layer's band edges are calculated apart, in the same functional on a k-mesh, and lined up by the potential at its inner atoms. They are the bulk material's, and lack a thin layer's confinement, though a monolayer's are those of the lone sheet. A crystal's have r²SCAN's shift from spin–orbit coupling, which nothing else has, and a glass's lie in the tails of its bands. No energy has vibrations or temperature.", "known_errors": "Against 10 measured levels of dangling bonds at Si and SiC under SiO₂, HSE06 was 0.58 eV off on average (28% of the gap). That failed our check, as it did no better between like cases than predicting no change. On Si its +1/0 levels were on average 0.31 eV too low (28%), and its 0/−1 levels 0.13 eV too high (12%). On SiC those of a C adatom over a second-layer C, which may not be the measured centre, were 2.01 eV too high (62%). Against 46 measured levels of main-group defects in bulk crystals, placed in the middle of such stacks' channels, HSE06 gave a value for 43, and was 0.13 eV off on average (7% of the gap). That missed our marks, but beat predicting no change between like cases. Against 24 measured levels of transition metals placed likewise, HSE06 was 0.18 eV off on average (13% of the gap). That passed our check. Against 9 measured levels in insulators, which are less surely assigned, HSE06 gave a value for 7, and was 0.54 eV off on average (8% of the insulator's calculated gap), mostly too low. That missed our marks, but beat predicting no change between like cases. Against 36 measured valence offsets at insulators, HSE06 was 0.73 eV off on average (36% of their size), mostly too low. That missed our marks, but beat predicting no change between like cases. HSE06's isotropic hyperfine couplings were a median of 22% from 9 measured ones. That missed our marks, but beat predicting no change between like cases. A 4×4 k-mesh moved r²SCAN's formation energies of seven defects by up to 0.03 eV (about 1%) in a stack on Si that is 12 Å wide, and a Si vacancy's by 0.18 eV (about 5%) in one of 11 Å. The search for forms had one round unless the method says two, and it can miss a lower one, above all in a glass. After one round, a harder search put some charge over 0.1 eV lower in r²SCAN in 18 of 70 random defects, by 0.55 eV on average (19% of those formation energies) and up to 1.3. After two, a third round did so in 8 of 50 others, by 0.47 eV on average (23% of those formation energies) and up to 1.0. A state with fewer than two unpaired electrons had our DFT code's light search for lower electronic states, and its standard one lowered none of 180 such states. In 139 defects, VASP's r²SCAN levels on the same structures differed by 0.02 eV on average (0.8% of the first layer's HSE06 gap).", "notes": ["In charge +1 the atoms ended in different forms in HSE06 and r²SCAN, so part of their difference is one of structure.", "In HSE06's charge +1 the stack's own anions have bonded to each other (O235–O242), which takes two holes. A level that makes such a bond may be the stack's own, and the search reaches it beside only some defects.", "In HSE06's charge 0 and −1 the atoms that have moved or rebonded reach nearly or right across the cell, so that form may need its own periodic images. ", "The defect may have further levels in its own layer's wider gap, since a charge whose orbital lies in the bands of amorphous InGaZn₄O₇ can't be kept on it here.", "A level within about 1 eV of an edge of amorphous Al₂O₃ may be that of a carrier which the glass traps by itself, beside the defect."], "conventions": "Edges, levels and orbitals count from each functional's own valence edge of amorphous InGaZn₄O₇, where that layer comes nearest to the defect. A formation energy has the Fermi level there, and exchanges atoms with hcp Zn and fcc Al. A solid element has its r²SCAN structure, a dense k-mesh, and no spin unless it's Cr, Mn, Fe, Co or Ni. A hybrid's energy for a metal is a doubtful zero, as the program often warned there of an unstable state, and its search lowered Co and Ni by 0.1 to 0.3 eV an atom. Atoms keep their numbers in the clean stack. The near atoms' places count from the defect's centre, with z across the layers. Each is at its periodic image nearest that, so a bond may cross the cell's edge. An IAO charge is an atom's charge in our DFT code's intrinsic atomic orbitals. A distortion includes any shift of whole layers against each other, which so small a cell can exaggerate.", "the_site_in_the_clean_stack_in_HSE06": {"atoms": [{"atom": "Al170", "bonds_angstrom": ["O 1.771", "O 1.826", "O 1.874", "O 1.937", "O 1.955"], "iao_charge": 1.22}]}, "band_edges_eV": {"HSE06": {"amorphous InGaZn₄O₇": {"valence": 0.0, "conduction": 2.47}, "amorphous Al₂O₃": {"valence": 0.01, "conduction": 5.45}}, "HISS": {"amorphous InGaZn₄O₇": {"valence": 0.0, "conduction": 3.4}, "amorphous Al₂O₃": {"valence": -0.08, "conduction": 6.42}}, "TASK": {"amorphous InGaZn₄O₇": {"valence": 0.0, "conduction": 2.25}, "amorphous Al₂O₃": {"valence": -0.18, "conduction": 5.94}}, "r²SCAN": {"amorphous InGaZn₄O₇": {"valence": 0.0, "conduction": 1.32}, "amorphous Al₂O₃": {"valence": -0.04, "conduction": 4.34}}}, "lowest held charges as the Fermi level rises through the gap of amorphous InGaZn₄O₇": {"HSE06": ["+1", "−1"], "HISS": ["+1", "−1"], "TASK": ["−1"], "r²SCAN": ["+1", "−1"]}, "charge_transition_levels": [{"charges": "+1/0", "eV": {"HSE06": 1.35, "HISS": 2.06, "TASK": -0.26}, "against amorphous InGaZn₄O₇": {"in the gap": ["HSE06", "HISS"], "under the valence edge": ["TASK"]}, "in_HSE06": {"both_charges_can_be_the_lowest": false, "mass_weighted_distortion_angstrom_root_u": 19.9, "note": "The two charges differ in their bonds, so the distortion and any relaxation energy include that rebonding, which may have a barrier.", "from the edges of amorphous InGaZn₄O₇, eV": {"over_valence": 1.35, "under_conduction": 1.13}, "from the edges of amorphous Al₂O₃, eV": {"over_valence": 1.34, "under_conduction": 4.1}}}, {"charges": "+1/−1", "eV": {"HSE06": 0.97, "HISS": 1.48, "TASK": -0.25, "r²SCAN": 0.05}, "against amorphous InGaZn₄O₇": {"in the gap": ["HSE06", "HISS", "r²SCAN"], "under the valence edge": ["TASK"]}, "in_HSE06": {"both_charges_can_be_the_lowest": true, "mass_weighted_distortion_angstrom_root_u": 20.8, "note": "The two charges differ in their bonds, so the distortion and any relaxation energy include that rebonding, which may have a barrier.", "from the edges of amorphous InGaZn₄O₇, eV": {"over_valence": 0.97, "under_conduction": 1.51}, "from the edges of amorphous Al₂O₃, eV": {"over_valence": 0.96, "under_conduction": 4.48}}}, {"charges": "0/−1", "eV": {"HSE06": 0.59, "HISS": 0.91, "TASK": -0.24}, "against amorphous InGaZn₄O₇": {"in the gap": ["HSE06", "HISS"], "under the valence edge": ["TASK"]}, "in_HSE06": {"both_charges_can_be_the_lowest": false, "mass_weighted_distortion_angstrom_root_u": 6.6, "note": "The two charges differ in their bonds, so the distortion and any relaxation energy include that rebonding, which may have a barrier.", "from the edges of amorphous InGaZn₄O₇, eV": {"over_valence": 0.59, "under_conduction": 1.89}, "from the edges of amorphous Al₂O₃, eV": {"over_valence": 0.58, "under_conduction": 4.86}, "at the fixed atoms of charge 0": {"vertical_level_eV": 2.17, "relaxation_energy_eV": 1.58}}}], "U = E(q+1) + E(q−1) − 2E(q), in eV, by q": {"0": {"HSE06": -0.76, "HISS": -1.15, "TASK": 0.02}}, "charge_states": [{"charge": "+1", "formation_energy_eV": {"HSE06": 4.96, "HISS": 4.69, "r²SCAN": 5.95}, "in_HSE06": {"net_spin_moment_mu_B": 0, "atoms": [{"atom": "Zn274", "bonds_angstrom": {"O264": 1.895, "O242": 1.955, "O205": 1.971, "O236": 2.161, "O198": 2.248}, "iao_charge": 1.54}, {"atom": "In16", "bonds_angstrom": {"O86": 2.026, "O83": 2.062, "O99": 2.14, "O97": 2.242}, "bond_angles_degrees": [81.2, 95.1, 95.3, 104.1, 109.9, 157.0], "iao_charge": 1.15, "iao_charge_in_the_clean_stack": 1.14}, {"atom": "O271", "bonds_angstrom": {"Zn32": 2.041, "In13": 2.079, "In19": 2.096}, "bond_angles_degrees": [94.6, 116.2, 136.1], "iao_charge": -0.97, "iao_charge_in_the_clean_stack": -0.96}, {"atom": "In19", "bonds_angstrom": {"O120": 2.085, "O271": 2.096, "O69": 2.116, "O97": 2.141, "O113": 2.243}, "iao_charge": 1.13, "iao_charge_in_the_clean_stack": 1.16}, {"atom": "O212", "bonds_angstrom": {"Al175": 1.776, "Ga7": 1.913, "Zn58": 2.009}, "bond_angles_degrees": [104.6, 125.0, 129.6], "iao_charge": -0.97, "iao_charge_in_the_clean_stack": -0.87}, {"atom": "Zn43", "bonds_angstrom": {"O95": 1.875, "O217": 1.922, "O235": 2.117, "O117": 2.221, "O141": 2.232}, "iao_charge": 1.51, "iao_charge_in_the_clean_stack": 1.5}, {"atom": "O89", "bonds_angstrom": {"Zn47": 1.974, "Zn50": 1.974, "Zn39": 2.04, "Zn37": 2.041}, "bond_angles_degrees": [94.5, 102.3, 109.4, 110.4, 114.1, 122.0], "iao_charge": -1.4, "iao_charge_in_the_clean_stack": -1.41}, {"atom": "Zn58", "bonds_angstrom": {"O95": 1.936, "O242": 1.949, "O113": 1.977, "O212": 2.009}, "bond_angles_degrees": [90.0, 94.5, 96.7, 115.8, 120.2, 138.4], "iao_charge": 1.52, "iao_charge_in_the_clean_stack": 1.52}], "new_bonds_angstrom": {"Zn43–O235": 2.12, "Zn58–O212": 2.01, "Zn60–O253": 2.09, "O130–Al145": 2.28, "Al175–O214": 1.82, "Al193–O236": 1.99, "O198–Zn274": 2.25, "O205–Zn274": 1.97, "O235–O242": 1.43, "O236–Zn274": 2.16, "O242–Zn274": 1.96, "O264–Zn274": 1.9}, "broken_bonds_angstrom": {"In16–O271": 2.89, "In19–O212": 3.16, "Zn43–O89": 2.79, "Zn58–O235": 2.73, "Zn60–O80": 3.13, "Al175–O242": 3.07, "Al191–O214": 2.86}, "largest_move_of_a_host_atom_angstrom": {"within 5 Å": 1.45, "beyond": 0.46}, "included_correction_for_periodic_images_eV": 0.03, "near_atoms_angstrom": {"Zn274": [-0.38, -0.09, 0.1], "O242": [0.89, 0.9, 1.22], "O236": [0.78, 0.65, -1.56], "O264": [-0.65, -1.72, -0.83], "O205": [-1.54, -0.24, 1.69], "O198": [-1.64, 1.64, -0.59], "O235": [1.05, 2.16, 0.57], "O214": [2.06, -1.58, -0.33], "Al195": [-0.85, 1.23, -2.17], "Al193": [2.46, -0.39, -1.66], "Al145": [0.76, -2.84, -0.85], "Al159": [1.88, 2.23, -1.13], "Zn29": [-1.02, -2.03, 2.24], "O130": [0.59, -2.79, 1.42], "Al175": [2.13, -1.9, 1.46], "Al189": [-1.78, 1.4, 2.29], "Al172": [-1.88, -1.7, -2.06], "Zn58": [2.17, 0.84, 2.68], "O117": [-1.02, 2.94, 1.83], "O212": [2.01, -1.13, 3.05], "Zn43": [1.07, 3.65, 2.07], "O95": [1.58, 2.51, 3.47], "O113": [4.06, 0.59, 2.17], "O217": [0.47, 4.72, 0.59], "Zn50": [-0.11, 2.66, 4.49], "Ga7": [1.53, -2.03, 4.67], "Zn39": [-1.83, 4.71, 2.45], "O83": [0.78, -0.55, 5.55], "O120": [-4.48, 0.86, 3.94], "O89": [-0.64, 4.52, 4.1], "O141": [1.76, -5.3, 2.64], "In19": [4.58, 0.18, 4.31], "O97": [3.45, 1.73, 5.26], "O99": [0.49, 2.42, 6.4], "Zn37": [0.9, -5.2, 4.47], "O69": [5.38, -1.75, 3.98], "In16": [1.91, 0.82, 6.6], "Zn47": [-1.95, 4.62, 5.58], "O271": [4.43, -0.55, 6.27], "Zn32": [4.9, -2.47, 5.76], "O86": [3.2, 1.48, 8.02], "In13": [5.04, 0.08, 8.16]}}, "change of HSE06's formation energy in a cell of twice the area, eV": -0.03, "higher_forms_without_the_electronic_search": {"r²SCAN": [{"eV_higher": 0.12, "net_spin_moment_mu_B": 0, "new_bonds_angstrom": {"Zn43–O235": 2.12, "Zn58–O212": 2.01, "Al175–O214": 1.83, "Al193–O236": 1.99, "O198–Zn274": 2.26, "O205–Zn274": 1.97, "O235–O242": 1.46, "O236–Zn274": 2.16, "O242–Zn274": 1.95, "O264–Zn274": 1.89}, "broken_bonds_angstrom": {"In19–O212": 3.06, "Zn33–O72": 2.65, "Zn43–O89": 2.76, "Zn58–O235": 2.73, "Al175–O242": 3.04, "Al191–O214": 2.85}}, {"eV_higher": 0.51, "net_spin_moment_mu_B": 0, "new_bonds_angstrom": {"Zn29–O241": 2.11, "Zn43–O235": 2.12, "Zn44–O205": 2.21, "Zn58–O212": 2.08, "O130–Al145": 2.13, "Al175–O214": 1.82, "Al189–O242": 1.81, "Al193–O236": 2.02, "O205–O242": 1.5, "O235–Zn274": 2.09, "O236–Zn274": 2.01, "O242–Zn274": 1.95, "O264–Zn274": 1.96}, "broken_bonds_angstrom": {"In19–O212": 3.01, "Zn33–O72": 2.71, "Zn43–O89": 3.1, "Zn43–O141": 2.47, "Zn44–O69": 2.51, "Zn58–O242": 3.21, "Al175–O242": 3.67, "Al184–O235": 2.6, "Al189–O205": 2.56, "Al191–O214": 2.96}}]}}, {"charge": "0", "formation_energy_eV": {"HSE06": 6.31, "HISS": 6.75}, "in_HSE06": {"net_spin_moment_mu_B": 1, "atoms": [{"atom": "Zn274", "bonds_angstrom": {"O264": 1.938, "O205": 1.988, "O236": 2.033, "O198": 2.194, "O235": 2.257}, "iao_charge": 1.53}, {"atom": "O198", "bonds_angstrom": {"Al195": 1.799, "Al184": 1.899, "Zn274": 2.194}, "bond_angles_degrees": [83.7, 111.7, 118.8], "iao_charge": -0.68, "iao_charge_in_the_clean_stack": -0.86}, {"atom": "O235", "bonds_angstrom": {"Al159": 1.88, "Al184": 1.92, "Zn58": 2.076, "Zn274": 2.257}, "bond_angles_degrees": [77.4, 97.8, 100.8, 108.3, 125.6, 132.7], "iao_charge": -0.92, "iao_charge_in_the_clean_stack": -0.99}, {"atom": "In20", "bonds_angstrom": {"O113": 2.122, "O139": 2.138, "O109": 2.238, "O226": 2.243, "O120": 2.365, "O240": 2.479}, "iao_charge": 1.23, "iao_charge_in_the_clean_stack": 1.25}, {"atom": "O135", "bonds_angstrom": {"Al169": 1.806, "Al154": 1.847, "Al152": 1.923}, "bond_angles_degrees": [91.1, 121.5, 129.0], "iao_charge": -0.88, "iao_charge_in_the_clean_stack": -0.89}, {"atom": "Zn43", "bonds_angstrom": {"O217": 1.924, "O95": 1.93, "O223": 2.142, "O141": 2.194}, "bond_angles_degrees": [77.7, 79.1, 101.9, 112.1, 130.6, 139.7], "iao_charge": 1.5, "iao_charge_in_the_clean_stack": 1.5}, {"atom": "O89", "bonds_angstrom": {"Zn50": 1.941, "Zn47": 1.945, "Zn37": 2.018, "Zn39": 2.04}, "bond_angles_degrees": [97.5, 107.2, 108.6, 108.6, 111.0, 121.2], "iao_charge": -1.4, "iao_charge_in_the_clean_stack": -1.41}, {"atom": "O117", "bonds_angstrom": {"Al189": 1.731, "Al184": 1.821, "Zn39": 1.995}, "bond_angles_degrees": [102.2, 119.7, 126.2], "iao_charge": -1.07, "iao_charge_in_the_clean_stack": -1.08}], "new_bonds_angstrom": {"In20–O113": 2.12, "Zn43–O223": 2.14, "Zn58–O205": 2.1, "Zn60–O253": 2.12, "O135–Al169": 1.81, "Al152–O242": 1.88, "O198–Zn274": 2.19, "O205–Zn274": 1.99, "O235–Zn274": 2.26, "O236–Zn274": 2.03, "O264–Zn274": 1.94}, "broken_bonds_angstrom": {"In20–O135": 2.59, "Zn43–O89": 3.56, "Zn43–O117": 3.0, "Zn58–O113": 3.22, "Zn60–O80": 2.97, "Al169–O198": 3.32}, "largest_move_of_a_host_atom_angstrom": {"within 5 Å": 1.15, "beyond": 0.62}, "hirshfeld_spins": {"O198": 0.53, "O235": 0.33}, "hyperfine_couplings_MHz": [{"atom": "O198", "isotope": "O-17", "isotropic": -38.0, "principal_values": [-224.1, 54.3, 55.8]}, {"atom": "O235", "isotope": "O-17", "isotropic": -39.9, "principal_values": [-161.3, 20.3, 21.2]}, {"atom": "Al195", "isotope": "Al-27", "isotropic": -19.3, "principal_values": [-20.5, -19.7, -17.5]}, {"atom": "Zn274", "isotope": "Zn-67", "isotropic": -18.1, "principal_values": [-20.0, -18.3, -16.0]}], "localised_orbitals": [{"eV": 1.53, "spin": "down", "filling": 0.0, "share_on_the_near_atoms": 0.86, "largest_shares": {"O198": 0.5, "O235": 0.3}}], "included_correction_for_periodic_images_eV": 0.0, "near_atoms_angstrom": {"Zn274": [0.0, 0.0, 0.0], "O264": [-0.53, -1.7, -0.76], "O205": [-0.66, 0.14, 1.87], "O236": [0.82, 0.61, -1.76], "O198": [-1.27, 1.7, -0.56], "O235": [0.82, 2.06, 0.42], "Al195": [-0.82, 1.23, -2.23], "Zn58": [1.21, 1.05, 2.19], "O242": [2.47, -0.05, 1.26], "Zn29": [-0.82, -1.86, 2.32], "O214": [2.37, -1.82, -0.76], "Al159": [1.8, 2.27, -1.17], "Al145": [0.9, -2.81, -1.04], "Al172": [-1.84, -1.66, -1.97], "O130": [0.83, -2.61, 1.7], "Al193": [2.65, -0.38, -1.79], "Al189": [-1.85, 1.5, 2.26], "Al184": [-0.59, 3.34, 0.14], "O117": [-1.15, 3.03, 1.85], "O109": [-3.51, 1.54, 1.54], "Al152": [4.0, 0.9, 0.71], "O95": [1.5, 2.65, 3.19], "Zn43": [1.74, 3.81, 1.67], "O223": [2.67, 3.81, -0.27], "Al169": [-4.52, 1.61, 0.04], "O217": [0.46, 4.82, 0.64], "Zn50": [-0.16, 2.79, 4.29], "O113": [4.42, 1.12, 2.48], "O135": [4.98, 2.54, 0.47], "Zn39": [-1.83, 4.82, 2.41], "Al154": [4.49, 4.06, -0.46], "O141": [1.84, -5.21, 2.62], "O89": [-0.72, 4.64, 4.11], "O120": [-4.58, 0.67, 4.26], "In20": [-5.03, 2.52, 2.86], "O240": [-3.82, 4.59, 2.21], "Zn37": [0.91, -5.21, 4.42], "O226": [4.48, 4.13, 3.3], "O139": [-4.16, 3.35, 4.63], "Zn47": [-1.91, 4.7, 5.64]}}}, {"charge": "−1", "formation_energy_eV": {"HSE06": 6.89, "HISS": 7.66, "r²SCAN": 6.04}, "in_HSE06": {"net_spin_moment_mu_B": 0, "atoms": [{"atom": "Zn274", "bonds_angstrom": {"O205": 1.979, "O264": 1.98, "O236": 2.042, "O198": 2.069, "O235": 2.283}, "iao_charge": 1.53}, {"atom": "In20", "bonds_angstrom": {"O113": 2.107, "O139": 2.136, "O109": 2.221, "O226": 2.239, "O120": 2.413, "O240": 2.458}, "iao_charge": 1.23, "iao_charge_in_the_clean_stack": 1.25}, {"atom": "O135", "bonds_angstrom": {"Al169": 1.809, "Al154": 1.854, "Al152": 1.926}, "bond_angles_degrees": [90.6, 119.8, 129.8], "iao_charge": -0.88, "iao_charge_in_the_clean_stack": -0.89}, {"atom": "Zn43", "bonds_angstrom": {"O217": 1.928, "O95": 1.953, "O235": 2.078, "O223": 2.159}, "bond_angles_degrees": [75.8, 79.7, 86.7, 89.6, 131.5, 145.3], "iao_charge": 1.5, "iao_charge_in_the_clean_stack": 1.5}, {"atom": "O89", "bonds_angstrom": {"Zn47": 1.935, "Zn50": 1.945, "Zn37": 2.01, "Zn39": 2.068}, "bond_angles_degrees": [97.5, 106.8, 107.3, 109.7, 111.3, 121.4], "iao_charge": -1.4, "iao_charge_in_the_clean_stack": -1.41}, {"atom": "O117", "bonds_angstrom": {"Al189": 1.725, "Al184": 1.839, "Zn39": 1.981}, "bond_angles_degrees": [103.3, 117.4, 125.9], "iao_charge": -1.07, "iao_charge_in_the_clean_stack": -1.08}, {"atom": "Zn58", "bonds_angstrom": {"O242": 1.913, "O95": 1.941, "O235": 1.994, "O205": 2.127}, "bond_angles_degrees": [89.1, 92.5, 93.0, 108.9, 122.8, 128.0], "iao_charge": 1.5, "iao_charge_in_the_clean_stack": 1.52}, {"atom": "O113", "bonds_angstrom": {"Al152": 1.844, "In19": 2.088, "In20": 2.107}, "bond_angles_degrees": [104.9, 114.3, 137.7], "iao_charge": -0.86, "iao_charge_in_the_clean_stack": -0.99}], "new_bonds_angstrom": {"In20–O113": 2.11, "Zn43–O223": 2.16, "Zn43–O235": 2.08, "Zn58–O205": 2.13, "O135–Al169": 1.81, "Al152–O242": 1.84, "O198–Zn274": 2.07, "O205–Zn274": 1.98, "O235–Zn274": 2.28, "O236–Zn274": 2.04, "O264–Zn274": 1.98}, "broken_bonds_angstrom": {"In20–O135": 2.55, "Zn43–O89": 3.61, "Zn43–O117": 2.94, "Zn58–O113": 3.23, "Al165–O201": 2.44, "Al169–O198": 3.2}, "largest_move_of_a_host_atom_angstrom": {"within 5 Å": 1.19, "beyond": 0.64}, "included_correction_for_periodic_images_eV": 0.06, "near_atoms_angstrom": {"Zn274": [-0.2, 0.21, -0.06], "O264": [-0.55, -1.63, -0.72], "O205": [-0.7, 0.16, 1.85], "O236": [0.78, 0.67, -1.79], "O235": [0.94, 2.11, 0.48], "O198": [-1.42, 1.77, -0.64], "Zn58": [1.22, 1.03, 2.13], "Al195": [-0.91, 1.32, -2.24], "O242": [2.53, -0.09, 1.3], "Zn29": [-0.86, -1.83, 2.13], "Al145": [0.88, -2.77, -1.0], "O214": [2.38, -1.82, -0.75], "Al159": [1.79, 2.26, -1.15], "Al172": [-1.83, -1.63, -1.97], "Al193": [2.64, -0.38, -1.78], "O130": [0.82, -2.63, 1.7], "Al189": [-1.88, 1.5, 2.25], "Al184": [-0.59, 3.24, 0.1], "O117": [-1.14, 3.01, 1.84], "Al152": [3.99, 0.89, 0.73], "O109": [-3.54, 1.54, 1.54], "Zn43": [1.71, 3.68, 1.59], "O95": [1.51, 2.61, 3.22], "O223": [2.72, 3.84, -0.31], "Al169": [-4.55, 1.59, 0.03], "O217": [0.48, 4.82, 0.65], "Zn50": [-0.16, 2.77, 4.25], "O113": [4.42, 1.13, 2.5], "O135": [4.97, 2.53, 0.48], "Zn39": [-1.81, 4.8, 2.36], "In19": [4.28, 0.05, 4.29], "Al154": [4.52, 4.05, -0.48], "O89": [-0.7, 4.63, 4.1], "O120": [-4.57, 0.64, 4.26], "In20": [-5.04, 2.53, 2.84], "O240": [-3.82, 4.57, 2.21], "Zn37": [0.94, -5.25, 4.41], "O226": [4.47, 4.14, 3.29], "O139": [-4.2, 3.33, 4.63], "Zn47": [-1.89, 4.68, 5.63]}}, "higher_forms_without_the_electronic_search": {"HSE06": [{"eV_higher": 0.09, "net_spin_moment_mu_B": 0, "new_bonds_angstrom": {"Zn43–O235": 2.13, "O205–Zn274": 1.98, "O236–Zn274": 2.04, "O242–Zn274": 1.91, "O264–Zn274": 2.06}, "broken_bonds_angstrom": {"Zn43–O89": 2.8}}], "r²SCAN": [{"eV_higher": 0.05, "net_spin_moment_mu_B": 0, "new_bonds_angstrom": {"Zn43–O235": 2.14, "O205–Zn274": 1.98, "O236–Zn274": 2.04, "O242–Zn274": 1.91, "O264–Zn274": 2.06}, "broken_bonds_angstrom": {"Zn43–O89": 2.77}}]}}], "to_add_to_HSE06's_formation_energies_eV": {"with Al from amorphous Al₂O₃ that is in equilibrium with the element O": -7.49}, "charges_tried_and_not_held": {"r²SCAN": {"0": "a hole lay in the stack's own filled states, wholly or in part"}}, "agreement_of_the_functionals": {"formation_energies_of_one_sign": "3 of 3"}, "run_times": ["r²SCAN relaxation in our DFT code, 20 runs (273 atoms): 41 to 2,142 s each on 16 vCPUs (AMD EPYC, AMD EPYC 9755, Intel Xeon, Intel Xeon 6975P-C).", "search of the defect's forms with the learned potential PET-MAD, 2 runs (273 atoms): 161 to 279 s each on 16 vCPUs (AMD EPYC, Intel Xeon).", "r²SCAN single point with a search for lower states in our DFT code, 4 runs (273 atoms): 156 to 267 s each on 16 vCPUs (AMD EPYC, AMD EPYC 9755, Intel Xeon 6975P-C).", "r²SCAN rough single points on the proposed forms in our DFT code, 4 runs (273 atoms): 142 to 470 s each on 16 vCPUs (AMD EPYC, Intel Xeon).", "relaxations with a learned potential, and not DFT, 3 runs (273 atoms): 9 to 12 s each on one shared H100.", "HSE06 relaxation in our DFT code, 5 runs (273 atoms): 400 to 1,619 s each on 16 vCPUs (AMD EPYC, Intel Xeon).", "HSE06 single point with a search for lower states in our DFT code, 5 runs (273 atoms): 607 to 2,349 s each on 32 vCPUs (AMD EPYC, Intel Xeon).", "HSE06 relaxation in our DFT code, 2 runs (273 atoms): 487 to 2,335 s each on 32 vCPUs (AMD EPYC).", "HISS single point with a search for lower states in our DFT code, 4 runs (273 atoms): 625 to 2,018 s each on 32 vCPUs (AMD EPYC, Intel Xeon).", "TASK single point with a search for lower states in our DFT code, 4 runs (273 atoms): 135 to 666 s each on 16 vCPUs (AMD EPYC, Intel Xeon, Intel Xeon 6975P-C).", "HSE06 relaxation in our DFT code (546 atoms): 30 s on one H200.", "HSE06 relaxation in our DFT code, 3 runs (546 atoms): 60 to 262 s each on one H100."]}